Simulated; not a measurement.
{"formula": "MnNiSb", "space_group": "F-43m", "property": "each d shell's own U and V, and the gap and moments with them", "method": {"name": "linear response for U and V, starting from the crystal as relaxed in r²SCAN", "program": "dft", "settings": {"element": "Mn"}, "run_in": "PBEsol+U+V", "in_general": "U, the repulsion within a d shell, and V, that with the ligands' p shells, come from their occupations' response to shifted levels, self-consistently in PBEsol, on the ground state's structure and magnetic order. A U belongs to its functional and orbitals, here the 2+ ions'. Gaps missed measured ones by 0.7 eV on average. A 3d oxide's valence top can be falsely O p, as in LiCoO₂. The DFT code calculates the states, their responses and each U and V. Our own scripts take means, gaps and orbitals' shares from its outputs, and the middle of any V that it gives only as a range."}, "caution": "Some of these results are doubtful; see the notes after them.", "structure": {"cell": {"a": 5.89}, "sites": [["Mn", "4a", 0, 0, 0], ["Ni", "4c", 0.25, 0.25, 0.25], ["Sb", "4b", 0.5, 0.5, 0.5]], "relaxed_in": "r²SCAN", "starting_structure": "a measured one from the Crystallography Open Database"}, "values": {"mean_U_by_linear_response_in_eV": null, "mean_V_to_the_ligands_by_linear_response_in_eV": null, "band_gap_by_PBEsol+U+V_in_eV": null, "largest_moment_of_an_atom_by_PBEsol+U+V_in_μB": null, "d_share_of_the_valence-band_top_by_PBEsol+U+V_in_%": null}, "notes_on_the_results": {"notes": ["Linear response in the DFT code, in PBEsol, gives this crystal no U. With a first guess of U, 5.9 eV on Mn, the lowest state that was found in this cell has moments, and a gap of under 0.3 eV or none. In our tests the response of a magnetic metal seldom gave a sound U."], "on_the_method": {"caveats": ["In our tests the response of a magnetic metal seldom gave a sound U."]}}, "run_times": {"this_calculation": ["PBEsol+U+V ground-state search (3 atoms, 4×4×4 k-mesh, spin-polarised): 9 s on 4 vCPUs (AMD EPYC)."]}}